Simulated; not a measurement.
{"formula": "CaPd4Pt2", "space_group": "I4/mmm", "property": "relaxed structure and formation energy", "method": {"name": "r²SCAN", "program": "dft", "known_error": "On alloys and other crystals with few anions or none in our tests, it missed measured formation enthalpies by 0.05 eV per atom and volumes by 1.5% on average. Its competing phases and elements may have used any of our builds. Put on one zero, their energies agreed within 0.13 meV per atom in nine of ten, but about one magnetic run in fifty ended in another state."}, "notes": ["A learned potential took the relaxation's first steps, and DFT finished it. No distortion of lower symmetry was looked for, except any that an order of spins or orbitals brings, so the crystal may be unstable against one.", "The values with spin–orbit coupling rest on a further run, with no atom moved. All the others leave it out.", "The hull is built from a list of measured and predicted phases of these elements, in the same method. Most of those were relaxed by a learned potential and then loosely by DFT, which in a few left the potential's cell as it was.", "In our tests the cohesive energies of 22 transition metals missed by 0.4 eV per atom on average, and a compound carries its elements' errors in proportion.", "The states at the Fermi level are averaged over about 0.1 eV.", "The formation energy is relative to fcc Ca, fcc Pd (ferromagnetic in r²SCAN, unlike the real metal; the moments lower that metal by about 10 meV per Pd atom) and fcc Pt.", "Our list of phases has no other structure of this formula, so none was compared."], "values": {"formation_energy_eV_per_atom": -0.394, "energy_above_hull_meV_per_atom": 55, "cohesive_energy_eV_per_atom": 4.66, "band_gap_eV": 0.0, "states_at_fermi_level_per_eV_per_atom": 0.96, "unenhanced_sommerfeld_coefficient_mJ_per_K2_per_mol_of_atoms": 2.27, "density_g_per_cm3": 12.0, "volume_Å3_per_atom": 16.91, "magnetic_order": "none", "formation_energy_with_spin_orbit_eV_per_atom": -0.394, "band_gap_with_spin_orbit_eV": 0.0, "states_at_fermi_level_with_spin_orbit_per_eV_per_atom": 0.83, "dimensions_of_bonding": 3, "is_polar": false, "nearest_neighbours_Å": {"Pt–Pt": 2.65, "Pd–Pd": 2.73, "Ca–Pd": 2.8}, "neighbours": {"Ca": "12 Pd (4 at 2.80 and 8 at 3.28 Å)", "Pd": "4 Pd (2 at 2.73 and 2 at 2.79 Å), 4 Pt at 2.74 Å and 3 Ca (1 at 2.80 and 2 at 3.28 Å)", "Pt": "2 Pt at 2.65 Å and 8 Pd at 2.74 Å"}, "shortest_distances_of_other_pairs_Å": {"Ca–Pt": 3.6}, "lowest_mixture_of_other_formulas": [{"formula": "Ca3Pd2Pt7", "space_group": "R-3m", "share_of_atoms": 0.476, "formation_energy_eV_per_atom": -0.821, "structure_is_from": "OQMD"}, {"formula": "Pd", "share_of_atoms": 0.429}, {"formula": "Ca3Pd8Pt", "space_group": "R-3m", "share_of_atoms": 0.095, "formation_energy_eV_per_atom": -0.614, "structure_is_from": "OQMD"}], "energy_above_that_mixture_meV_per_atom": 55}, "structure": {"cell": {"a": 6.684, "c": 5.3}, "sites": [["Ca", "2a", 0, 0, 0], ["Pd", "8h", 0.2961, 0.2961, 0], ["Pt", "4d", 0, 0.5, 0.25]], "relaxed_in": "r²SCAN", "before_relaxation": {"source": "a calculated one from the Alexandria database", "space_group": "I4/mmm", "cell": {"a": 6.753, "c": 5.335}, "sites": [["Ca", "2a", 0, 0, 0], ["Pd", "8h", 0.2966, 0.2966, 0], ["Pt", "4d", 0, 0.5, 0.25]]}}, "notes_on_the_results": {"notes": ["No lower state came from starting with parallel or opposed spins."]}, "run_times": {"relaxation_and_ground_state": ["The learned potential PET-MAD, first guess at the structure, which DFT may not use (7 atoms): 15 s on 4 vCPUs (AMD EPYC).", "r²SCAN single point, 15 runs: from 6 s (7 atoms, 256 k-points, light settings) to 37 s (14 atoms, 128 k-points, spin-polarised, light settings) on 4 vCPUs (AMD EPYC), summing to 4.6 min.", "r²SCAN single point (14 atoms, 128 k-points, spin-polarised, light settings): 15 s on 16 vCPUs (AMD EPYC).", "r²SCAN relaxation (7 atoms, 7×7×7 k-mesh, 5 steps): 13 s on 4 vCPUs (AMD EPYC).", "r²SCAN relaxation (7 atoms, 720 k-points, 5 steps): 8 s on 16 vCPUs (AMD EPYC).", "r²SCAN single point with band energies (7 atoms, 360 k-points, bands at 216 k-points): 27 s on 4 vCPUs (AMD EPYC).", "r²SCAN single point with density of states (7 atoms, 6×6×6 k-mesh, 12×12×12 k-mesh for the density of states): 19 s on 4 vCPUs (AMD EPYC).", "r²SCAN+SOC single point with density of states (7 atoms, 6×6×6 k-mesh, 12×12×12 k-mesh for the density of states): 17 s on 16 vCPUs (AMD EPYC).", "Together these used 34 vCPU-minutes."]}}